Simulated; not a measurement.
{"formula": "PbO2", "space_group": "P4_2/mnm", "property": "relaxed structure and ground state", "method": {"name": "rVV10", "program": "VASP 6.6.1", "in_general": "The crystal is relaxed with density functional theory in VASP, a plane-wave PAW code, using rVV10, a nonlocal van der Waals functional, with spin. DFT starts from a learned potential's guess (PET-MAD or PET-OMat) where that lies near the starting structure, and from the starting structure too where the guess goes far. A few collinear magnetic orders are tried wherever a moment survives, and the relaxation keeps the starting symmetry unless such an order lowers it. All this is at 0 K, for perfectly ordered crystals, without zero-point energy, spin–orbit coupling or a Hubbard U. VASP gives the energies, forces and stresses, and our own optimiser moves the atoms and the cell, with the stress corrected for the finite cutoff."}, "values": {"volume_Å3_per_atom": 15.03, "density_g_per_cm3": 8.81, "formation_energy_eV_per_atom": -0.951, "band_gap_eV": 0.0, "magnetic_order": "none"}, "structure": {"cell": {"a": 5.077, "c": 3.5}, "sites": [["Pb", "2a", 0, 0, 0], ["O", "4f", 0.3075, 0.3075, 0]], "relaxed_in": "rVV10", "starting_structure": "a measured one from the Crystallography Open Database", "before_relaxation": {"space_group": "P4_2/mnm", "cell": {"a": 4.958, "c": 3.388}, "sites": [["Pb", "2a", 0, 0, 0], ["O", "4f", 0.3072, 0.3072, 0]]}}, "measured": ["Measured at an unlisted temperature: a = 4.958 Å and c = 3.388 Å (Bolzan et al., Acta Crystallographica B, 1997; COD 9014175). The relaxed volume is 8.3% larger. In the measured cell, the relaxed fractional coordinates put every atom within 0.01 Å of its measured place."], "notes_on_the_results": {"notes": ["Relaxed PbO₂: space group P4_2/mnm, 6 atoms in the primitive cell, 15.03 Å³ per atom, 8.81 g/cm³", "Neighbours: Pb has 6 O (2 at 2.21 and 4 at 2.23 Å) [PbO₆ octahedron, angles 77 to 103°]. O has 3 Pb (1 at 2.21 and 2 at 2.23 Å). The shortest Pb–Pb distance is 3.50 Å.", "Formation energy: −0.951 eV per atom, from fcc Pb (space group Fm-3m) and O₂ molecules.", "Magnetism: no moments survive from a start with parallel spins.", "Band gap (rVV10): none, or under 0.05 eV, as the valence and conduction bands touch or nearly do. The density of states at the Fermi level, averaged over about 0.1 eV, is 0.11 per eV per atom."]}, "run_times": {"this_calculation": ["VASP, rVV10 single point, 2 runs (6 atoms): 22 s (48 k-points, spin-polarised, light settings) and 43 s (216 k-points) on 16 vCPUs (AMD EPYC).", "The learned potential PET-OMat, finite-difference Hessian to precondition DFT's relaxation, 2 runs (6 atoms): 8 s each on 4 vCPUs (Intel Xeon).", "VASP, rVV10 relaxation, 2 runs (6 atoms): 74 s (175 k-points, 4 steps) and 97 s (216 k-points, 3 steps) on 16 vCPUs (AMD EPYC).", "VASP, rVV10 single point with band energies (6 atoms, 216 k-points, bands at 600 k-points): 2.6 min on 16 vCPUs (AMD EPYC).", "Together these used 1.8 vCPU-hours."]}}